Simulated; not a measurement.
{"series": "Binding of L, with a charge of −2, to give Sc(III) with 1 × L, at a net charge of +1", "what_changes": "the ligand L", "about": "These values are gathered from the members' own records, and the series may have further members that aren't given here. A pair of members is compared in the methods that have both. The methods disagree on it if two put it in opposite orders, each by more than any stated margin, and it's otherwise too close to tell if one is within that margin. Signs are counted likewise. A percentage is null where the mean size is within the margin. Agreement between methods doesn't show that they're right.", "quantities": [{"quantity": "log₁₀ K of binding, with 12 outer waters", "methods_and_checks": ["Single points in def2-TZVPD and SMD water, with any CCSD(T) in a local approximation (DLPNO) and near its basis limit, on B3LYP-D4's structures and vibrations of the lowest forms that a learned potential proposed, at 25 °C. Any CCSD(T) has ωB97M-V's outer waters. All methods share their arrangements, which scatter by about 6 kJ/mol a solute, so small differences between members may be chance. Against 553 binding constants that were measured, or follow from measured constants, ωB97M-V's values with 12 outer waters were 2.5 powers of ten off on average (50% of their mean size), with a mean error of +1.8. The other methods' average misses were: PBE0-D3(BJ) 3.3, r²SCAN-D4 2.9, CCSD(T) 2.5 (on 131). Between like-charged cases that differ only in the ion or the ligand, the 2741 changes were off by 67% of their measured mean size, and 92% of the 1754 of a power of ten or more had the right sign. Within one oxidation state, the 2708 changes were off by 67% of their measured mean size, and 92% of the 1736 of a power of ten or more had the right sign. The check of ωB97M-V, whose marks were 2 powers of ten, 50% and 85%, was missed."], "members": [{"member": "1-hydroxyethane-1,1-diphosphonate, as C₂H₆O₇P₂²⁻", "note": "[Sc(H₂O)₇]³⁺ + C₂H₆O₇P₂²⁻ ⇌ [Sc(C₂H₆O₇P₂)(H₂O)₅]⁺ + 2 H₂O.", "ωB97M-V": 9.4, "PBE0-D3(BJ)": 11.4, "r²SCAN-D4": 9.3}, {"member": "L-tartrate, as C₄H₄O₆²⁻", "note": "[Sc(H₂O)₇]³⁺ + C₄H₄O₆²⁻ ⇌ [Sc(C₄H₄O₆)(H₂O)₄]⁺ + 3 H₂O.", "ωB97M-V": 7.3, "PBE0-D3(BJ)": 9.7, "r²SCAN-D4": 8.5}, {"member": "catecholate, as C₆H₄O₂²⁻", "note": "[Sc(H₂O)₇]³⁺ + C₆H₄O₂²⁻ ⇌ [Sc(C₆H₄O₂)(H₂O)₄]⁺ + 3 H₂O.", "ωB97M-V": 21.1, "PBE0-D3(BJ)": 23.4, "r²SCAN-D4": 20.0, "CCSD(T)": 21.9}, {"member": "malonate, as C₃H₂O₄²⁻", "note": "[Sc(H₂O)₇]³⁺ + C₃H₂O₄²⁻ ⇌ [Sc(C₃H₂O₄)(H₂O)₄]⁺ + 3 H₂O.", "ωB97M-V": 12.0, "PBE0-D3(BJ)": 16.2, "r²SCAN-D4": 13.3, "CCSD(T)": 14.3}, {"member": "oxalate, as C₂O₄²⁻", "note": "[Sc(H₂O)₇]³⁺ + C₂O₄²⁻ ⇌ [Sc(C₂O₄)(H₂O)₅]⁺ + 2 H₂O.", "ωB97M-V": 12.2, "PBE0-D3(BJ)": 14.2, "r²SCAN-D4": 13.2, "CCSD(T)": 14.5}, {"member": "phosphate, as HPO₄²⁻", "note": "[Sc(H₂O)₇]³⁺ + HPO₄²⁻ ⇌ [Sc(HPO₄)(H₂O)₅]⁺ + 2 H₂O.", "ωB97M-V": 8.5, "PBE0-D3(BJ)": 9.4, "r²SCAN-D4": 8.3, "CCSD(T)": 10.3}, {"member": "sulfate, as SO₄²⁻", "note": "[Sc(H₂O)₇]³⁺ + SO₄²⁻ ⇌ [Sc(SO₄)(H₂O)₅]⁺ + 2 H₂O. Its record lists a doubt.", "ωB97M-V": 6.6, "PBE0-D3(BJ)": 9.3, "r²SCAN-D4": 7.5, "CCSD(T)": 8.7}], "agreement": {"margin": 0.5, "all methods": {"on_each_member's_sign": {"agree": 7, "disagree": 0}, "on_each_pair's_order": {"agree": 17, "disagree": 0, "too_close_to_tell": 4}}, "PBE0-D3(BJ) against ωB97M-V": {"on_each_member's_sign": {"agree": 7, "disagree": 0}, "on_each_pair's_order": {"agree": 17, "disagree": 0, "too_close_to_tell": 4}, "mean_difference": 2.36, "mean_absolute_difference_as_percent_of_the_mean_size": 21.4, "mean_absolute_difference_in_changes_between_members_as_percent_of_their_mean_size": 20.6}, "r²SCAN-D4 against ωB97M-V": {"on_each_member's_sign": {"agree": 7, "disagree": 0}, "on_each_pair's_order": {"agree": 19, "disagree": 0, "too_close_to_tell": 2}, "mean_difference": 0.429, "mean_absolute_difference_as_percent_of_the_mean_size": 7.5, "mean_absolute_difference_in_changes_between_members_as_percent_of_their_mean_size": 19.5}, "CCSD(T) against ωB97M-V": {"on_each_member's_sign": {"agree": 5, "disagree": 0}, "on_each_pair's_order": {"agree": 9, "disagree": 0, "too_close_to_tell": 1}, "mean_difference": 1.86, "mean_absolute_difference_as_percent_of_the_mean_size": 15.4, "mean_absolute_difference_in_changes_between_members_as_percent_of_their_mean_size": 10.7}}}, {"quantity": "log₁₀ K of binding, with no outer waters", "methods_and_checks": ["Single points in def2-TZVPD and SMD water, with any CCSD(T) in a local approximation (DLPNO) and near its basis limit, on B3LYP-D4's structures and vibrations of the lowest forms that a learned potential proposed, at 25 °C. Each species' form was chosen by ωB97M-V, allowing for outer waters, and so needn't be its lowest without them, or in another method. Against 553 binding constants that were measured, or follow from measured constants, ωB97M-V's values with no outer waters were 9.3 powers of ten off on average (185% of their mean size), with a mean error of +9.3. The other methods' average misses were: PBE0-D3(BJ) 10.0, r²SCAN-D4 10.1, LC-ωPBE-D3(BJ) 10.4, CCSD(T) 9.1 (on 188). Between like-charged cases that differ only in the ion or the ligand, the 2741 changes were off by 121% of their measured mean size, and 93% of the 1754 of a power of ten or more had the right sign. Within one oxidation state, the 2708 changes were off by 120% of their measured mean size, and 93% of the 1736 of a power of ten or more had the right sign. The check of ωB97M-V, whose marks were 2 powers of ten, 50% and 85%, was missed."], "members": [{"member": "1-hydroxyethane-1,1-diphosphonate, as C₂H₆O₇P₂²⁻", "note": "[Sc(H₂O)₇]³⁺ + C₂H₆O₇P₂²⁻ ⇌ [Sc(C₂H₆O₇P₂)(H₂O)₅]⁺ + 2 H₂O.", "ωB97M-V": 21.7, "PBE0-D3(BJ)": 23.3, "r²SCAN-D4": 22.2, "LC-ωPBE-D3(BJ)": 23.2}, {"member": "L-tartrate, as C₄H₄O₆²⁻", "note": "[Sc(H₂O)₇]³⁺ + C₄H₄O₆²⁻ ⇌ [Sc(C₄H₄O₆)(H₂O)₄]⁺ + 3 H₂O.", "ωB97M-V": 18.8, "PBE0-D3(BJ)": 19.1, "r²SCAN-D4": 18.6, "LC-ωPBE-D3(BJ)": 19.7}, {"member": "catecholate, as C₆H₄O₂²⁻", "note": "[Sc(H₂O)₇]³⁺ + C₆H₄O₂²⁻ ⇌ [Sc(C₆H₄O₂)(H₂O)₄]⁺ + 3 H₂O.", "ωB97M-V": 38.7, "PBE0-D3(BJ)": 39.8, "r²SCAN-D4": 38.4, "LC-ωPBE-D3(BJ)": 40.6, "CCSD(T)": 39.6}, {"member": "malonate, as C₃H₂O₄²⁻", "note": "[Sc(H₂O)₇]³⁺ + C₃H₂O₄²⁻ ⇌ [Sc(C₃H₂O₄)(H₂O)₄]⁺ + 3 H₂O.", "ωB97M-V": 22.3, "PBE0-D3(BJ)": 24.0, "r²SCAN-D4": 22.7, "LC-ωPBE-D3(BJ)": 24.0, "CCSD(T)": 24.6}, {"member": "oxalate, as C₂O₄²⁻", "note": "[Sc(H₂O)₇]³⁺ + C₂O₄²⁻ ⇌ [Sc(C₂O₄)(H₂O)₅]⁺ + 2 H₂O.", "ωB97M-V": 21.8, "PBE0-D3(BJ)": 21.9, "r²SCAN-D4": 22.2, "LC-ωPBE-D3(BJ)": 22.0, "CCSD(T)": 24.1}, {"member": "phosphate, as HPO₄²⁻", "note": "[Sc(H₂O)₇]³⁺ + HPO₄²⁻ ⇌ [Sc(HPO₄)(H₂O)₅]⁺ + 2 H₂O.", "ωB97M-V": 22.9, "PBE0-D3(BJ)": 24.0, "r²SCAN-D4": 24.1, "LC-ωPBE-D3(BJ)": 23.8, "CCSD(T)": 24.7}, {"member": "sulfate, as SO₄²⁻", "note": "[Sc(H₂O)₇]³⁺ + SO₄²⁻ ⇌ [Sc(SO₄)(H₂O)₅]⁺ + 2 H₂O. Its record lists a doubt.", "ωB97M-V": 18.3, "PBE0-D3(BJ)": 19.2, "r²SCAN-D4": 19.7, "LC-ωPBE-D3(BJ)": 18.9, "CCSD(T)": 20.4}], "agreement": {"margin": 0.5, "all methods": {"on_each_member's_sign": {"agree": 7, "disagree": 0}, "on_each_pair's_order": {"agree": 16, "disagree": 1, "too_close_to_tell": 4}}, "PBE0-D3(BJ) against ωB97M-V": {"on_each_member's_sign": {"agree": 7, "disagree": 0}, "on_each_pair's_order": {"agree": 17, "disagree": 0, "too_close_to_tell": 4}, "mean_difference": 0.971, "mean_absolute_difference_as_percent_of_the_mean_size": 4.1, "mean_absolute_difference_in_changes_between_members_as_percent_of_their_mean_size": 10.9}, "r²SCAN-D4 against ωB97M-V": {"on_each_member's_sign": {"agree": 7, "disagree": 0}, "on_each_pair's_order": {"agree": 17, "disagree": 0, "too_close_to_tell": 4}, "mean_difference": 0.486, "mean_absolute_difference_as_percent_of_the_mean_size": 2.7, "mean_absolute_difference_in_changes_between_members_as_percent_of_their_mean_size": 11.4}, "LC-ωPBE-D3(BJ) against ωB97M-V": {"on_each_member's_sign": {"agree": 7, "disagree": 0}, "on_each_pair's_order": {"agree": 17, "disagree": 0, "too_close_to_tell": 4}, "mean_difference": 1.1, "mean_absolute_difference_as_percent_of_the_mean_size": 4.7, "mean_absolute_difference_in_changes_between_members_as_percent_of_their_mean_size": 11.3}, "CCSD(T) against ωB97M-V": {"on_each_member's_sign": {"agree": 5, "disagree": 0}, "on_each_pair's_order": {"agree": 8, "disagree": 0, "too_close_to_tell": 2}, "mean_difference": 1.88, "mean_absolute_difference_as_percent_of_the_mean_size": 7.6, "mean_absolute_difference_in_changes_between_members_as_percent_of_their_mean_size": 7.9}}}, {"quantity": "the product's shortest bond from the centre to that ligand, in Å", "methods_and_checks": ["B3LYP-D4 in C-PCM water, with no outer waters. Each species' form was chosen by ωB97M-V, allowing for outer waters, and so needn't be its lowest without them, or in another method."], "members": [{"member": "1-hydroxyethane-1,1-diphosphonate, as C₂H₆O₇P₂²⁻", "note": "In [Sc(C₂H₆O₇P₂)(H₂O)₅]⁺.", "B3LYP-D4": 2.039}, {"member": "L-tartrate, as C₄H₄O₆²⁻", "note": "In [Sc(C₄H₄O₆)(H₂O)₄]⁺.", "B3LYP-D4": 2.052}, {"member": "catecholate, as C₆H₄O₂²⁻", "note": "In [Sc(C₆H₄O₂)(H₂O)₄]⁺.", "B3LYP-D4": 2.005}, {"member": "malonate, as C₃H₂O₄²⁻", "note": "In [Sc(C₃H₂O₄)(H₂O)₄]⁺.", "B3LYP-D4": 2.015}, {"member": "oxalate, as C₂O₄²⁻", "note": "In [Sc(C₂O₄)(H₂O)₅]⁺.", "B3LYP-D4": 2.112}, {"member": "phosphate, as HPO₄²⁻", "note": "In [Sc(HPO₄)(H₂O)₅]⁺.", "B3LYP-D4": 2.12}, {"member": "sulfate, as SO₄²⁻", "note": "In [Sc(SO₄)(H₂O)₅]⁺.", "B3LYP-D4": 2.145}]}]}